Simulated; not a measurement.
{"formula": "Ba2NpI8", "space_group": "C2/m", "property": "electric field gradients and quadrupole couplings", "method": {"name": "r²SCAN+U (U = 1 eV on Np)", "program": "dft", "known_error": "In our tests on 74 crystals, none a known magnet or with a U, 83 quadrupole couplings lay typically 10% from the measured ones, but small ones can be far off, and in four salts with nearly degenerate d orbitals Fe's Mössbauer splittings were mostly 1.6 to 3 times too large."}, "notes": ["The gradients are for atoms at rest. Vzz is the tensor's principal value of largest size. A coupling is the size of eQVzz/h, for the isotope's tabulated quadrupole moment Q (Stone, IAEA, INDC(NDS)-0833, 2021). A site's number counts its element's sites in the structure's order.", "Spin–orbit coupling is left out, which can move the gradients at and beside Np and I. In our tests it moved some heavy elements' by next to nothing, and Bi's in Bi₂Se₃ by over half.", "The gradients are those of the magnetic state, whose order, uneven filling of the orbitals or slight distortion can give a site a gradient or an asymmetry that the structure's symmetry forbids. Where it makes a site's atoms differ, the largest is given. An NQR line leaves out the hyperfine field of that order, which would split it.", "The remaining notes are on the crystal's structure and ground state.", "The ground state's moments on neptunium are the spins alone, without the orbital moments that spin–orbit coupling brings. The real moments on neptunium, and their order, may be quite different, or they may vanish.", "r²SCAN+U can choose the wrong magnetic order, or give one to a crystal that really has none."], "caution": "Some of these results are doubtful; see the notes after them.", "structure": {"cell": {"a": 17.373, "b": 7.666, "c": 8.53, "beta": 91.92}, "sites": [["Ba", "4i", 0.1364, 0, 0.5453], ["Np", "2a", 0, 0, 0], ["I", "4i", 0.1706, 0, 0.9512], ["I", "4i", 0.3158, 0, 0.4214], ["I", "8j", 0.021, 0.2548, 0.2653]], "relaxed_in": "r²SCAN+U (U = 1 eV on Np)", "starting_structure": "a calculated one from the Alexandria database"}, "values": {"sites": {"Ba": {"Vzz_1e21_V_per_m2": -4.31, "asymmetry": 0.78, "isotope": "137Ba", "quadrupole_coupling_size_MHz": 24.6, "highest_NQR_line_MHz": 13.5}, "Np": {"Vzz_1e21_V_per_m2": null}, "I1": {"Vzz_1e21_V_per_m2": 14.9, "asymmetry": 0.91, "Vzz_axis": "towards a neighbouring Np", "isotope": "127I", "quadrupole_coupling_size_MHz": 248, "highest_NQR_line_MHz": 66.7}, "I2": {"Vzz_1e21_V_per_m2": 12.1, "asymmetry": 0.9, "Vzz_axis": "along b", "isotope": "127I", "quadrupole_coupling_size_MHz": 201, "highest_NQR_line_MHz": 54.1}, "I3": {"Vzz_1e21_V_per_m2": 12.2, "asymmetry": 0.27, "Vzz_axis": "towards a neighbouring Np", "isotope": "127I", "quadrupole_coupling_size_MHz": 203, "highest_NQR_line_MHz": 60.2}}}, "ground_state": {"method": "r²SCAN+U", "program": "dft", "energy_above_hull_meV_per_atom": 89, "magnetic_order": "antiferromagnetic"}, "notes_on_the_results": {"notes": ["In 10²¹ V/m², Vzz comes out as +15.4 (asymmetry 0.84) at Np. That isn't given as a value, since the f shell may be partly filled, and this calculation can't be relied on for which of its orbitals are filled.", "By Löwdin's projections, I1's p orbital along the axis of Vzz holds 1.65 electrons, and the two across it 1.79 each on average; I2's p orbital along the axis of Vzz holds 1.79 electrons, and the two across it 1.85 each on average; I3's p orbital along the axis of Vzz holds 1.65 electrons, and the two across it 1.78 each on average. These counts move charge from anions to cations, so they compare only between sites with like neighbours, and to about 0.03 electron. In our tests an imbalance of under 0.2 electron followed the gradient poorly.", "Where the asymmetry is near 1, Vzz's sign and axis say little.", "The remaining notes are on the crystal's structure and ground state.", "The electrons with a U may settle in several states, and this is the lowest that a search found in this cell."]}, "run_times": {"this_property": ["r²SCAN+U single point with electric field gradients (22 atoms, 64 k-points, spin-polarised): 5.6 min on 16 vCPUs (Intel Xeon).", "r²SCAN+U single point (22 atoms, 64 k-points, spin-polarised): 9.9 min on 16 vCPUs (Intel Xeon).", "Together these used 4.1 vCPU-hours."]}}